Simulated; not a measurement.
{"property": "the formation energy and dipole of a step, from a vicinal face", "crystal": "fcc Ni", "terrace": "(100)", "step": "the step along [010]", "vicinal_face": "(701)", "PBEsol_sizes_ang": {"terraces' width": 12.12, "step's period": 3.46, "step's height": 1.73}, "series": ["The step along [010] on Ni(100), by the terraces' width", "The step along [010] between (100) terraces, on the (701) faces of fcc crystals, by the crystal"], "method": "Plane-wave PAW DFT in VASP 6.6.1, in r²SCAN+rVV10, PBEsol, RPBE and LDA, with the dataset Ni (made for PBE), a cutoff of 400 eV and 0.3 eV of first-order Methfessel–Paxton smearing, from which the energies are extrapolated to none. In rVV10, b is 11.95. PBEsol relaxed the atoms, keeping their symmetry, until no force passed 0.009 eV/Å, with rough real-space projectors and 20 k-points in the whole zone. Each method's energy is a single point on that structure, stretched to the method's own bulk lattice, on 100 k-points in PBEsol and as dense a mesh in the others. Each slab's energy includes a small correction for the truncation of its Ewald sum. The runs began ferromagnetic, with collinear spins. There is no spin–orbit, zero-point or thermal term. No reconstruction was tried, though some real faces and edges have one.", "definitions": "A vicinal face is a regular staircase of terraces and steps, each one layer high. The step's energy is the face's energy less that of its terraces, for each period or length of step, so it includes the steps' interaction at this spacing. The terraces' part is read from a straight line through the energies of relaxed flat slabs of 5 to 15 layers, whose single points have 2048 k-points, at as many Ni atoms for the area projected on the terrace. That fit, and the mean that gives the terrace's work function, weight the thicker slabs more. The dipole is the fall in the work function from the flat terrace's, times the face's area for each period of step and the vacuum's permittivity, and is positive with its positive end outward. Each slab was cut from the bulk crystal with a centre of inversion, so that its two faces are alike, and no atom is held. Lengths are in Å, and atoms are listed from the outermost in. Neighbours are those within 2.94 Å as cut. An atom's move and the mean change in its distances to them are from the slab as cut. Its d centre is the mean energy of its filled d states, relative to the Fermi level. Its moment is that within its PAW sphere.", "known_errors": "This method missed our check against 13 measured step energies, some of which are free energies at high temperature. r²SCAN+rVV10's median error was 17% (PBEsol 11%, LDA 14%, RPBE 41%), within our mark of 20%, but only 61% of clearly different pairs came in the right order, where we asked for 80%. Its eight values on Cu, Ag, Pt and Pb were all within 20%, and two on TiN(100) within 31%. On Nb(110) it was five times the measured value, whose surface probably held oxygen. Its dipoles were 28% under the measured one on Cu(111), and 76% under on Pt(111). In PBEsol tests, steps' energies on Cu(111), Cu(100), Ru(0001), Mo(110) and Ir(111) stayed within ±1.5% in slabs 16 to 24 Å thick. Al's were up to 17% higher at 18 Å than at 24 Å with a denser k-mesh and wider smearing, and their dipoles were up to 3.5 times as large, or of the other sign. From 24 to 36 Å, four of Al's then stayed within ±3%, though their dipoles still moved by 10 to 28%. One on Ir(110) varied by ±9% from 18 to 30 Å, one on Pb(100) by ±10% from 18 to 24 Å, and one on Pb(111) by ±13% from 18 to 36 Å. On wide terraces of Cu and Ag, a k-mesh 1.7 times as dense each way moved them by 1 to 3%. Relaxing in each method moved those on Cu, Ru, Mo and TiN(100) by at most 0.5%. None of 13 steps found a lower structure when shaken in a cell twice as long.", "step_energy_meV_per_period": {"r²SCAN+rVV10": 379, "PBEsol": 401, "RPBE": 313, "LDA": 424}, "step_energy_meV_per_ang": {"r²SCAN+rVV10": 109.2, "PBEsol": 115.8, "RPBE": 88.0, "LDA": 123.9}, "changes_in_PBEsol's_energy_per_period_in_numerical_checks": {"a slab about 13 Å thick in place of 18": "-1 meV (0%)", "a k-mesh about 1.25 times as coarse each way": "+2 meV (0%)", "the two flat slabs of the nearest thicknesses in place of the line through all": "+2 meV (0%)"}, "vicinal_face's_surface_energy_J_per_m2": {"r²SCAN+rVV10": 2.96, "PBEsol": 2.754, "RPBE": 2.052, "LDA": 2.992}, "vicinal_face's_work_function_eV": {"r²SCAN+rVV10": 4.85, "PBEsol": 4.89, "RPBE": 4.56}, "step_dipole_debye_per_period": {"PBEsol": 0.183, "RPBE": 0.176}, "left_out": "That work function and the dipole aren't given in LDA, where the runs met their tolerance on the energy before the densities had settled enough for those.", "change_in_PBEsol's_dipole_on_the_thinner_slab": "-0.004 debye (2%)", "in_PBEsol": {"missing_neighbours_per_period_beyond_the_terraces'": 2.0, "estimate_from_the_terrace's_energy_and_square_roots_of_neighbour_counts_meV_per_period": 549, "fall_in_the_step's_energy_by_relaxation_meV_per_period": 61, "slab": {"face": "(701)", "atoms": {"Ni": 73}, "thickness_in_the_terrace's_layers": 10.4, "cell_ang": [[3.462, 0.0, 0.0], [0.0, 12.24, 0.0], [0.0, 0.0, 29.6]], "upper_face's_atoms_that_lack_neighbours": ["Ni at 0.00 0.43 23.50; 6 neighbours; moved by +0.00 -0.06 -0.11; bonds -2.6%; d centre -1.59 eV; 0.78 μB", "Ni at 1.73 11.01 23.27; 8 neighbours; moved by +0.00 -0.01 -0.09; bonds -1.5%; d centre -1.75 eV; 0.72 μB", "Ni at 0.00 9.31 23.05; 8 neighbours; moved by +0.00 +0.01 -0.07; bonds -1.0%; d centre -1.71 eV; 0.73 μB", "Ni at 1.73 7.59 22.82; 8 neighbours; moved by +0.00 +0.00 -0.06; bonds -0.9%; d centre -1.69 eV; 0.73 μB", "Ni at 0.00 5.87 22.59; 8 neighbours; moved by +0.00 +0.00 -0.05; bonds -0.9%; d centre -1.70 eV; 0.74 μB", "Ni at 1.73 4.16 22.35; 8 neighbours; moved by +0.00 +0.00 -0.04; bonds -1.0%; d centre -1.71 eV; 0.73 μB", "Ni at 0.00 2.46 22.17; 9 neighbours; moved by +0.00 +0.01 +0.02; bonds -0.5%; d centre -1.81 eV; 0.71 μB", "Ni at 1.73 0.78 21.94; 11 neighbours; moved by +0.00 +0.04 +0.04; bonds -0.5%; d centre -2.04 eV; 0.65 μB"]}}, "terrace's_surface_energy_J_per_m2": {"r²SCAN+rVV10": 2.846, "PBEsol": 2.628, "RPBE": 1.96, "LDA": 2.857}, "terrace's_work_function_eV": {"r²SCAN+rVV10": 5.08, "PBEsol": 5.05, "RPBE": 4.71, "LDA": 5.33}, "bulk_lattices_ang": {"r²SCAN+rVV10": {"a": 3.47}, "PBEsol": {"a": 3.462}, "RPBE": {"a": 3.554}, "LDA": {"a": 3.426}}, "bulk_moments_muB": {"r²SCAN+rVV10": 0.73, "PBEsol": 0.63, "RPBE": 0.66, "LDA": 0.6}, "run_times": ["r²SCAN+rVV10 fit of a bulk lattice, in VASP (1 atoms): 470 s on 16 vCPUs (AMD EPYC).", "PBEsol fit of a bulk lattice, in VASP (1 atoms): 123 s on 16 vCPUs (AMD EPYC).", "RPBE fit of a bulk lattice, in VASP (1 atoms): 62 s on 16 vCPUs (Intel Xeon).", "LDA fit of a bulk lattice, in VASP (1 atoms): 122 s on 16 vCPUs (AMD EPYC).", "PBEsol relaxation of a slab, in VASP, which ended unfinished (73 atoms): 7,264 s on 32 vCPUs (AMD EPYC).", "PBEsol relaxation of a slab, in VASP, 2 runs (53 to 73 atoms): 1,494 to 3,613 s each on 32 vCPUs (AMD EPYC, Intel Xeon).", "r²SCAN+rVV10 single point of a slab, in VASP (73 atoms): 28,814 s on 32 vCPUs (AMD EPYC).", "PBEsol relaxation of a slab, in VASP, 11 runs (5 to 15 atoms): 201 to 2,335 s each on 16 vCPUs (AMD EPYC, Intel Xeon).", "r²SCAN+rVV10 single point of a slab, in VASP, 12 runs (5 to 15 atoms): 749 to 16,497 s each on 16 vCPUs (AMD EPYC, Intel Xeon).", "PBEsol single point of a slab, in VASP, 3 runs (53 to 73 atoms): 11,771 to 21,520 s each on 32 vCPUs (AMD EPYC).", "PBEsol single point of a slab, in VASP, 15 runs (5 to 15 atoms): 208 to 4,193 s each on 16 vCPUs (AMD EPYC, Intel Xeon).", "RPBE single point of a slab, in VASP (73 atoms): 14,052 s on 32 vCPUs (AMD EPYC).", "RPBE single point of a slab, in VASP, 16 runs (5 to 15 atoms): 253 to 4,402 s each on 16 vCPUs (AMD EPYC, Intel Xeon).", "LDA single point of a slab, in VASP (73 atoms): 13,209 s on 32 vCPUs (AMD EPYC).", "LDA single point of a slab, in VASP, 16 runs (5 to 15 atoms): 272 to 4,782 s each on 16 vCPUs (AMD EPYC, Intel Xeon)."]}